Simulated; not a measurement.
{"formula": "YSi0.5Ga0.5", "space_group": "Cmcm", "property": "random alloy", "of": {"alloy": "YSi1-xGax", "x": 0.5}, "method": {"name": "r²SCAN on a special quasirandom cell of 60 atoms, at 0 K and without the entropy of mixing", "program": "The DFT code, and icet 4.0 for the arrangement", "known_error": "We have no test on such alloys, and in our tests on eight alloys of two metals, the mixing energy missed the measured or fitted one by 17 meV per atom on average, and by 48 in Cu–Au."}, "notes": ["The cell's spins were started in the ferromagnetic order that was found for YGa. No other start was tried, so a lower state may exist, and a real alloy's spins may be disordered. The mixing energy is taken from each end member's own lowest state, which for YSi has no moments.", "In our tests on metals, r²SCAN made strong magnets' moments 14% too large on average, and gave moments to many that have no magnetic order, which can also shift a mixing energy.", "The distances are means over each shared site's 2 nearest atoms.", "The formation energy is relative to hcp Y (ferromagnetic in r²SCAN, unlike the real metal; the moments lower that metal by about 40 meV per Y atom), α-Ga and diamond Si."], "caution": "Some of these results are doubtful; see the notes after them.", "structure": {"cell": {"a": 4.304, "b": 10.724, "c": 3.948}, "sites": [["Y", "4c", 0, 0.1406, 0.25], [{"Si": 0.5, "Ga": 0.5}, "4c", 0, 0.426, 0.25]], "relaxed_in": "r²SCAN", "starting_structure": "one between the relaxed YSi and YGa, both begun in the structure of YSi, which is a calculated one from the Materials Project"}, "values": {"mixing_energy_meV_per_atom": -15.6, "interaction_parameter_eV_per_shared_site": -0.125, "formation_energy_eV_per_atom": -0.848, "net_spin_moment_μB_per_atom": 0.0, "mean_sizes_of_spin_moments_in_atomic_spheres_μB": {"Y": 0.07}, "density_g_per_cm3": 5.02, "volume_Å3_per_atom": 22.78, "volume_above_vegards_law_percent": -0.1, "mean_nearest_neighbour_distances_Å": {"Si–Si": 2.49, "Si–Ga": 2.54, "Ga–Ga": 2.57}}, "ground_state": {"method": "r²SCAN", "program": "dft", "energy_above_hull_meV_per_atom": 10}, "notes_on_the_results": {"notes": ["Among measured and predicted phases the hull is of Y2GaSi (P2_1/m), and lies 26 meV per atom below the end members in this structure, from which the mixing energy is taken.", "The mixing energy takes the end members on the cell's own k-points, and would be −15.6 meV per atom with them on their usual meshes. In our tests on small cells of metals, the k-points left errors of up to 4 meV per atom in the mixing energy.", "The structure is the supercell's average, in YSi's symmetry, and the atoms lie up to 0.04 Å from its sites. A learned potential took the relaxation's first steps, and DFT finished it.", "The crystal lies 10 meV per atom above another structure of this formula, one from OQMD in space group P2_1/m. That structure has a formation energy of −0.858 eV per atom and 22.8 Å³ per atom, and is listed with 8 atoms in its primitive cell. On its own mesh of k-points, that structure's gap is zero in r²SCAN."]}, "run_times": {"this_property": ["r²SCAN single point, 10 runs: from 2 s (4 atoms, 120 k-points, spin-polarised) to 20 s (8 atoms, 210 k-points, spin-polarised, light settings) on 4 vCPUs, summing to 74 s.", "r²SCAN single point, 3 runs: from 5 s (8 atoms, 256 k-points, spin-polarised, light settings) to 10 s (4 atoms, 1,200 k-points) on 16 vCPUs (AMD EPYC), summing to 22 s.", "r²SCAN relaxation (4 atoms, 448 k-points, 5 steps): 7 s on 4 vCPUs (Intel Xeon 6975P-C).", "r²SCAN relaxation (4 atoms, 2,496 k-points, 5 steps): 12 s on 16 vCPUs (Intel Xeon).", "r²SCAN single point with band energies (4 atoms, 480 k-points, bands at 401 k-points): 8 s on 4 vCPUs (AMD EPYC 9R45).", "The learned potential PET-MAD, first guess at the structure, which DFT may not use (4 atoms): 15 s on 4 vCPUs (AMD EPYC).", "r²SCAN single point, 9 runs: from 6 s (4 atoms, 320 k-points, light settings) to 22 s (4 atoms, 320 k-points, spin-polarised, light settings) on 4 vCPUs (AMD EPYC), summing to 98 s.", "r²SCAN single point, 4 runs (spin-polarised): from 9 s (8 atoms, 192 k-points, light settings) to 14 min (60 atoms, 80 k-points) on 16 vCPUs (AMD EPYC), summing to 14 min.", "r²SCAN relaxation, 4 runs: from 11 s (4 atoms, 400 k-points, spin-polarised, 4 steps) to 36 min (60 atoms, 36 k-points, spin-polarised, 4 steps) on 16 vCPUs (AMD EPYC), summing to 36 min.", "r²SCAN relaxation (4 atoms, 400 k-points, 4 steps): 10 s on 4 vCPUs (AMD EPYC).", "r²SCAN single point with band energies (4 atoms, 2,160 k-points, bands at 347 k-points, spin-polarised): 19 s on 16 vCPUs (AMD EPYC).", "The learned potential PET-OMat, relaxations of the shaken end members, with the choice of their supercell (60 atoms): 25 s on 4 vCPUs (AMD EPYC).", "icet and the learned potential PET-OMat, search for a special quasirandom structure, and its relaxation to start DFT from (60 atoms): 25 s on 4 vCPUs (AMD EPYC).", "r²SCAN relaxation, unconverged (60 atoms, 36 k-points, spin-polarised, 6 steps): 89 min on 16 vCPUs (AMD EPYC).", "Together these used 38 vCPU-hours.", "Its runs, timed or not, include those on its pure end members."]}}